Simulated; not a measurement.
{"title": "F₂ breaking the Si–Ge back bond of (*Ge)₂(*SiF)SiF, on Si(100)-(2×1), with one F on each dimer atom", "sort": "cleavage of a back bond", "process": "chemical etching, by neutral molecules or atoms in a vacuum, with no ions, light or solvent", "equation": "(*Ge)₂(*SiF)SiF + F₂(g) → (*Ge)(*SiF)SiF₂ + *GeF", "notation": "A star marks an atom that is bound to the rest of the solid, a dot a dangling bond, and (g) one molecule or atom in the gas.", "surface": "Si(100)-(2×1), with one F on each dimer atom. Ge took the place of two of the Si atoms that bind the reacting atom to the solid.", "molecules": ["F₂, fluorine"], "series": [{"series": "A molecule breaks one of a surface atom's bonds (the proton's relay: none; the surface: Si(100)-(2×1), with one F on each dimer atom; the site: 1; the bond: to *Ge (a back bond); the atom's end groups: F; the atom's bonds to the solid: 3; the atom's replaced neighbours: 2 Ge)", "what_changes": "the etchant", "here": "F₂"}, {"series": "A molecule breaks one of a surface atom's bonds (the etchant: F₂; the proton's relay: none; the surface: Si(100)-(2×1), with one F on each dimer atom; the site: 1; the atom's end groups: F; the atom's bonds to the solid: 3; the atom's replaced neighbours: 2 Ge; the kind of bond: one to the solid)", "what_changes": "the bond", "here": "to *Ge (a back bond)"}, {"series": "A molecule breaks one of a surface atom's bonds (the etchant: F₂; the proton's relay: none; the surface: Si(100)-(2×1), with one F on each dimer atom; the site: 1; the atom's end groups: F; the atom's bonds to the solid: 3; the kind of bond: one to the solid)", "what_changes": "the atom's replaced neighbours, and where an atom has unlike bonds the one that breaks", "here": "2 Ge, bond to *Ge (a back bond)"}, {"series": "A molecule breaks one of a surface atom's bonds (the etchant: F₂; the proton's relay: none; the surface: Si(100)-(2×1), with one F on each dimer atom; the site: 1; the atom's end groups at first: F; the atom's replaced neighbours: 2 Ge; the kind of bond: one to the solid; the earlier steps' gas: F₂)", "what_changes": "the number of earlier steps on that atom, and where an atom has unlike bonds the one that breaks", "here": "0, (*Ge)₂(*SiF)SiF, bond to *Ge (a back bond)"}, {"series": "A molecule breaks one of a surface atom's bonds (the etchant: X₂; the proton's relay: none; the surface: Si(100)-(2×1), with one X on each dimer atom; the site: 1; the bond: to *Ge (a back bond); the atom's end groups: X; the atom's bonds to the solid: 3; the atom's replaced neighbours: 2 Ge)", "what_changes": "the halogen X", "here": "F"}], "method": {"slab": "The slab was cut from the bulk crystal, with 7 atomic layers and an H-capped back. The lowest 2 layers and their H are held. For this record DFT relaxed all but the 32 held atoms of the slab's 80 (Ge₂Si₅₄H₁₆F₈), in a periodic cell of 10.87 by 10.87 Å at 90° (1.18 nm²) that is 25 Å high. The cell's sides and the held atoms' places were set beforehand, with our DFT code, another plane-wave PAW code.", "dft": "Plane-wave PAW DFT in VASP 6.6.1, with a cutoff of 500 eV, a 2×2 mesh of k-points shifted from Γ by 0.5 and 0.5 of a step, Gaussian smearing of 0.01 eV and a dipole correction. Each gas is one molecule in a box, at the same cutoff. The PAW datasets are VASP's F_GW_new, Ge_d, H_GW and Si, whose projectors are applied in real space on slabs. Structures were converged on r²SCAN+rVV10's own forces, to 0.03 eV/Å unless a doubt says otherwise, by our optimiser, in which a learned potential only chooses the next point. Each energy is then a single point from a fresh start, with its total moment held at a whole number. Where a closed shell on a slab had orbitals that polarise easily, or a narrow gap, a start with opposed moments was tried too, and a triplet if that won, if the gap was narrow or, in r²SCAN+rVV10, if one atom had filled and empty levels close together. A molecule with a small gap was tried at other total moments. Other methods began from r²SCAN+rVV10's moments, and on a slab kept an open shell's total. The lowest state is given, and that search can miss a lower one. The values in HSE06-D3(BJ), rev-vdW-DF2 and RPBE are such single points on r²SCAN+rVV10's structures, and not those methods' own minima or saddles. RPBE has no dispersion term, so can put a state that dispersion binds, as it does a large adsorbed molecule, far too high. Short launches in RPBE start each run, seed its spins, and print the charges of r²SCAN+rVV10's orbitals, which they then hold still. Their energies and forces, of which VASP can warn, aren't used. HSE06's exact exchange is on VASP's coarser grid (PRECFOCK = Fast), which by an estimate puts about 1% of such cases off by 0.02 to 0.05 eV, or over 10% of a small value.", "search": "Paths were searched with the potential PET-MAD (PET-MAD-S 1.6, learned from r²SCAN without spin), with D3(BJ) added. From 2 choices of reacting atoms it relaxed 80 poses with the bonds half made, tried to climb from 16 of them to saddles, and drove the bonds from 26 other starts, and found 1 path. One of the lowest paths was then tried in DFT. A path, or another reaction altogether, may exist. Beside those counts, a second search from 40 new starts, with another learned potential, offered DFT no further path. Paths that begin after some other reaction were refused. That was so for 28 of the first search's tries, so another reaction may come first. Products with no other broken bond were also sought from every side of the bond. A further try sought open lines along which to lead the etchant to the bond, but none looked promising in PET-MAD, so DFT followed none.", "zero_point_terms": "They are harmonic, from the vibrations of 10 atoms at and around the reacting bonds, with all the others held. DFT's are from central differences of 0.03 Å, which soften the turning of an X–H, so that a free H₂'s or HF's reads up to about 200i cm⁻¹. "}, "known_errors": ["Where 17 saddles from the same search were set against experiments, mostly for small molecules on silicon and metals, r²SCAN+rVV10's energy from the gas was off by 0.38 eV on average (70% of their mean size), and too low in 16. Against seven measured activation energies of eliminations from silanes, halodisilanes and germanes in the gas, r²SCAN+rVV10 with zero-point terms was off by 0.18 eV on average (8%), and missed our mark on the changes between like reactions (0.28 eV off, or about 100% of their mean size). On those molecules ωB97M-V (7%) and CCSD(T) (5%) met our marks. The highest step of one atom's removal didn't predict the measured activation energies of eight whole etches of Si and SiO₂, and missed our mark. Three of those, all by halogens or their atoms, had a stage for which no path to a stable product was found, and the other five were off by 0.8 eV on average (about 80%). These checks, and any counts of repeated searches, are from calculations in our DFT code, another code. The quickest 26 of 28 steps that were searched afresh in both codes had the same sort of outcome, though in one a search found only a part of the path. Their r²SCAN+rVV10 barriers and other energies differed by a mean 0.018 eV (under 2%), and by at most 0.05 eV but for two reaction energies (0.13 and 0.28 eV), whose searches probably found different products. The other 2 weren't compared.", "In a random 44 steps with a whole barrier, a harder search from another seed moved that by a mean 0.04 eV (3%), and lowered no highest saddle by over 0.05 eV, but in two it found only a barrier 0.3 or 0.5 eV (5 or 48%) higher. Of eight with a partial or stray path, it lowered one by 1.05 eV (75% of those barriers' mean). Of 11 with no barrier, it gave a saddle in one. ", "Energies are electronic ones, extrapolated to no smearing, with no zero-point, thermal or entropy terms and no spin–orbit coupling. They hold for this slab and coverage, and the slab's size wasn't varied for this case."], "doubts": ["In this step both of the molecule's halves form new bonds. A step in which one atom is taken and the rest escapes as a radical wasn't searched, and may be easier."], "reacting_bonds": {"mechanism_searched": "The reacting Si atom gains F, and the Ge atom from which it parts gains F.", "where_the_product's_search_began": "directly", "bonds_to_form": ["Si49–F81", "Ge41–F82"], "bonds_to_break": ["F81–F82", "Si49–Ge41"]}, "outcome": "No path for this step was found, so the barrier is unknown. The search ended thus: “A fragment took another site first.” The product is the lowest that a separate search with the potential found, relaxed by DFT.", "values": [{"quantity": "barrier", "definition": "No path was found.", "eV": null}, {"quantity": "adsorption energy", "definition": "The energy of the adsorbed complex less that of the reactants apart. It's negative where the gas binds, before it reacts. Only places near the reacting sites were searched.", "eV": {"r²SCAN+rVV10": -0.19, "HSE06-D3(BJ)": 0.01, "rev-vdW-DF2": -0.11, "RPBE": 0.25}, "agreement": "The slab's 3 methods with dispersion lie on both sides of zero, and span 0.20 eV, or 105% of r²SCAN+rVV10's value. RPBE, without dispersion, has the opposite sign to r²SCAN+rVV10.", "zero_point_term_to_add_eV": {"r²SCAN+rVV10": 0.03}}, {"quantity": "reaction energy", "definition": "The energy of the surface after the step less that of the reactants apart. It's negative where the step releases energy.", "eV": {"r²SCAN+rVV10": -6.56, "HSE06-D3(BJ)": -6.23, "rev-vdW-DF2": -6.18, "RPBE": -5.51}, "agreement": "The slab's 3 methods with dispersion agree on the sign, and span 0.38 eV, or 6% of r²SCAN+rVV10's value. RPBE, without dispersion, has the same sign as r²SCAN+rVV10.", "zero_point_term_to_add_eV": {"r²SCAN+rVV10": 0.06}}], "states": {"about": "All of these are r²SCAN+rVV10's, unless a key names another method. An atom's number is its place in the cell, and a bonded neighbour is any atom within about 1.3 times the sum of the covalent radii, which at a saddle can be a mere contact. Energies count from the surface before the step, with any arriving gas far away. A slab's gap and edges are those of the whole thin slab at its k-points, surface states and underside included, so they aren't the material's own. Those points omit Γ, so they can overstate even the slab's gap, and serve only to compare states. Where a molecule has no bound empty level, its LUMO is a state of its box. The dipole is the whole cell's, and is positive where its positive end is on top. Bader's charges are left out where their basins were doubtful, and on a slab with covalent bonds between like atoms, where their signs can mislead. Hirshfeld's are on another scale, and are usually several times smaller. ", "in_order": [{"state": "the surface before the step", "is": "a minimum", "lengths_Å": {"Si49–Ge41": 2.38}, "bonded_neighbours_Å": {"Ge41": "Si49 2.38, Si50 2.38, Si34 2.40, Si37 2.40", "Si49": "F73 1.60, Ge48 2.38, Ge41 2.38, Si52 2.42"}, "hirshfeld_charges_e": {"Ge41": -0.03, "Si49": 0.2}, "gap_eV": {"r²SCAN+rVV10": 1.43, "HSE06-D3(BJ)": 1.88}, "band_edges_from_the_vacuum_eV": {"r²SCAN+rVV10": {"highest_filled": -6.71, "lowest_empty": -5.28}, "HSE06-D3(BJ)": {"highest_filled": -7.07, "lowest_empty": -5.19}}, "dipole_e_Å": -1.01}, {"state": "the arriving gas", "is": "a molecule of F₂", "lengths_Å": {"F81–F82": 1.4}, "bonded_neighbours_Å": {"F81": "F82 1.40", "F82": "F81 1.40"}, "hirshfeld_charges_e": {"F81": 0.0, "F82": 0.0}, "homo_lumo_gap_eV": {"r²SCAN+rVV10": 4.66, "HSE06-D3(BJ)": 7.13}}, {"state": "the adsorbed complex", "is": "a minimum off the path, the lowest that was found with the gas whole, which may lie at another site", "energy_eV": -0.19, "lengths_Å": {"F81–F82": 1.41, "F82–F75": 2.35, "F81–F73": 2.36}, "bonded_neighbours_Å": {"F73": "Si49 1.61", "F75": "Si51 1.61", "F81": "F82 1.41", "F82": "F81 1.41"}, "hirshfeld_charges_e": {"F73": -0.17, "F75": -0.18, "F81": 0.02, "F82": 0.02}, "gap_eV": {"r²SCAN+rVV10": 0.89, "HSE06-D3(BJ)": 1.88}, "dipole_e_Å": -1.01}, {"state": "the surface after the step", "is": "a minimum", "energy_eV": -6.56, "lengths_Å": {"Si49–F81": 1.59, "Ge41–F82": 1.84, "F81–F82": 2.37, "Si49–Ge41": 3.72}, "bonded_neighbours_Å": {"Ge41": "F82 1.84, Si34 2.37, Si50 2.38, Si37 2.38", "Si49": "F81 1.59, F73 1.64, F82 2.09, Si52 2.40, Ge48 2.44", "F81": "Si49 1.59", "F82": "Ge41 1.84, Si49 2.09"}, "hirshfeld_charges_e": {"Ge41": 0.15, "Si49": 0.34, "F81": -0.19, "F82": -0.16}, "gap_eV": {"r²SCAN+rVV10": 1.63, "HSE06-D3(BJ)": 2.08}, "band_edges_from_the_vacuum_eV": {"r²SCAN+rVV10": {"highest_filled": -6.97, "lowest_empty": -5.34}, "HSE06-D3(BJ)": {"highest_filled": -7.33, "lowest_empty": -5.25}}, "dipole_e_Å": -1.15, "other_bonds_since_the_reactants": "Si49–F82 formed"}]}, "structures": {"about": "Positions in Å of the reacting groups and the atoms that hold them, with the vacuum along +z. The minima and saddles are r²SCAN+rVV10's. The slab is periodic in its plane, so two bonded atoms may be printed a cell apart.", "the surface before the step": "Si34 2.70 8.17 12.45; Si37 5.45 5.43 12.25; Ge41 4.13 6.76 13.77; Ge48 1.40 4.03 13.77; Si49 3.25 4.91 14.98; Si50 5.98 7.67 14.96; Si52 4.95 3.20 14.94; F73 2.87 5.28 16.49", "the surface after the step": "Si34 2.67 8.24 12.36; Si37 5.45 5.39 12.22; Ge41 4.30 6.99 13.55; Ge48 1.38 3.96 13.92; Si49 3.04 4.20 15.69; Si50 6.05 7.73 14.97; Si52 5.06 3.10 15.03; F73 2.60 2.84 16.49; F81 2.98 5.19 16.93; F82 3.24 6.04 14.73"}, "run_times": ["r²SCAN+rVV10 relaxation in VASP, with the learned potential PET-MAD choosing the steps (80 atoms): 573 s on 16 vCPUs (AMD EPYC).", "r²SCAN+rVV10 single point in VASP, after a rough start in RPBE, 15 runs (80 to 82 atoms): 243 to 2,334 s each on 32 vCPUs (AMD EPYC, Intel Xeon).", "search for the step's paths with the learned potential PET-MAD and D3(BJ), 2 runs (82 atoms): 515 to 4,536 s each on 16 vCPUs (AMD EPYC, Intel Xeon).", "starts for a second search with the learned potential PET-MAD and D3(BJ), 2 runs (82 atoms): 269 to 280 s each on 8 vCPUs (AMD EPYC).", "searches for saddles and their ends with a learned potential, and not DFT, 2 runs (82 atoms): 100 to 145 s each on one shared H100.", "r²SCAN+rVV10 relaxation in VASP, with the learned potential PET-MAD choosing the steps, 9 runs (80 to 82 atoms): 310 to 2,931 s each on 32 vCPUs (AMD EPYC, Intel Xeon).", "r²SCAN+rVV10 relaxation of a molecule in VASP, with the learned potential PET-MAD choosing the steps (2 atoms): 123 s on 8 vCPUs (AMD EPYC).", "r²SCAN+rVV10 single point of a molecule in VASP, after a rough start in RPBE (2 atoms): 95 s on 8 vCPUs (AMD EPYC).", "r²SCAN+rVV10 search for saddles and their ends in VASP, with the learned potential PET-MAD choosing the steps, 3 runs (82 atoms): 31,043 to 73,914 s each on 32 vCPUs (AMD EPYC).", "search for the lowest product with the learned potential PET-MAD and D3(BJ) (82 atoms): 129 s on 16 vCPUs (Intel Xeon).", "rev-vdW-DF2 single point of a molecule in VASP, after a rough start in RPBE (2 atoms): 82 s on 8 vCPUs (AMD EPYC).", "RPBE single point of a molecule in VASP, after a rough start in RPBE (2 atoms): 48 s on 8 vCPUs (AMD EPYC).", "HSE06-D3(BJ) single point of a molecule in VASP, after a rough start in RPBE (2 atoms): 30 s on 8 vCPUs (AMD EPYC).", "rev-vdW-DF2 single point in VASP, after a rough start in RPBE, 9 runs (80 to 82 atoms): 168 to 341 s each on 16 vCPUs (AMD EPYC, Intel Xeon).", "RPBE single point in VASP, after a rough start in RPBE, 9 runs (80 to 82 atoms): 136 to 313 s each on 16 vCPUs (AMD EPYC, Intel Xeon).", "HSE06-D3(BJ) single point in VASP, after a rough start in RPBE, 9 runs (80 to 82 atoms): 603 to 1,908 s each on 32 vCPUs (AMD EPYC, Intel Xeon).", "r²SCAN+rVV10 force constants by finite differences in VASP, 10 runs (80 to 82 atoms): 3,113 to 8,930 s each on 32 vCPUs (AMD EPYC, Intel Xeon).", "r²SCAN+rVV10 force constants by finite differences in VASP (2 atoms): 323 s on 8 vCPUs (AMD EPYC).", "search for open lines to the bond with the learned potential PET-MAD and D3(BJ) (82 atoms): 341 s on 16 vCPUs (AMD EPYC).", "search for an intact product with the learned potential PET-MAD and D3(BJ) (82 atoms): 256 s on 16 vCPUs (AMD EPYC)."]}